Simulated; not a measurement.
{"formula": "CoPd", "space_group": "R-3m", "property": "plasma frequency and Fermi velocity", "method": {"name": "r²SCAN", "program": "The DFT code and BoltzTraP2 26.3.1", "known_error": "In our tests on 28 metals, its plasma frequencies missed the measured ones by 13% in the median and were mostly too high, most of all in the magnets Fe and FeSn, at 1.7 and 2.6 times the measured."}, "notes": ["BoltzTraP2 interpolated the bands from 728 irreducible k-points. The sums over the Fermi surface are at 300 K, without spin–orbit coupling. The plasma frequency is Drude's, unscreened. All electrons are taken to have one mean free path λ, which isn't calculated. Correlations that make electrons heavier are left out.", "These are the figures of the magnetic order that is given, and can change much with that order.", "The remaining notes are on the crystal's structure and ground state.", "r²SCAN puts the magnetic metals Cr, Fe and Co too low in energy beside many of their compounds, so one that has been made can seem unstable, most of all where that element is among its competing phases.", "r²SCAN can give a metal moments that are too large, or that the real one lacks, and can choose the wrong order."], "structure": {"cell": {"a": 2.658, "c": 12.847}, "sites": [["Co", "3a", 0, 0, 0], ["Pd", "3b", 0, 0, 0.5]], "relaxed_in": "r²SCAN", "starting_structure": "a calculated one from the Materials Project"}, "values": {"plasma_frequency_eV": 6.89, "rms_fermi_velocity_1e5_m_per_s": 4.65, "resistivity_times_mean_free_path_1e-16_ohm_m2": 6.14, "lowest_plasma_frequency_eV": 6.5, "highest_plasma_frequency_eV": 7.08, "resistivity_times_mean_free_path_along_best_axis_1e-16_ohm_m2": 5.71, "resistivity_times_mean_free_path_along_worst_axis_1e-16_ohm_m2": 7.22, "spin_polarisation_of_current_percent": 23}, "ground_state": {"method": "r²SCAN", "program": "dft", "energy_above_hull_meV_per_atom": 128, "magnetic_order": "ferromagnetic"}, "notes_on_the_results": {"notes": ["The plasma frequency is 7.08 eV in the ab plane and 6.50 along c, with a root mean square of 6.89.", "The resistivity times λ is 5.71 × 10⁻¹⁶ Ω m² in the ab plane and 7.22 along c, with a harmonic mean of 6.14.", "The mean plasma frequency is 5.40 eV for the majority spin and 4.27 eV for the minority spin, which add in squares. In these sums the two spins have 0.13 and 0.97 states per eV and atom, with root-mean-square velocities of 10.6 and 3.07 × 10⁵ m/s. With one relaxation time, the current's spin polarisation is 23%, in favour of the majority spin.", "The remaining notes are on the crystal's structure and ground state.", "Another structure of this formula, one built by analogy with a form of CoPt, in space group P4/mmm, lies 50 meV per atom below the crystal."]}, "run_times": {"this_property": ["r²SCAN single point with band energies, 3 runs (2 atoms, 8,788 k-points, spin-polarised): from 18 s (bands at 290 k-points) to 31 s (bands at 728 k-points) on 4 vCPUs (AMD EPYC), summing to 78 s.", "BoltzTraP2, band interpolation and Boltzmann transport, 2 runs (2 atoms, 8 bands): 13 s (290 irreducible k-points) and 15 s (728 irreducible k-points) on 4 vCPUs (AMD EPYC).", "Together these used 7.1 vCPU-minutes."]}}